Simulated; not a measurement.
{"formula": "Ba3AlN3", "space_group": "P2_1/c", "property": "band gap", "method": {"name": "HSE06, without phonons or spin–orbit coupling, but for the values that name the coupling", "program": "dft", "known_error": "In our tests on 150 semiconductors to which it gave 1 to 4 eV, HSE06 missed the measured gap by 0.3 eV on average, and was up to about 1 eV too narrow in ionic ones."}, "notes": ["HSE06's band edges were sought on its k-mesh, at points where the ground state's bands lie at or near their edges, and where its own levels pointed to a narrower gap. So a place that symmetry doesn't fix is usually taken from those bands, and is only rough.", "Coordinates of k are in the reciprocal axes of the conventional cell."], "caution": "The crystal's structure or ground state is in some doubt; see the notes after the results.", "values": {"band_gap_eV": 2.14, "gap_type": "indirect", "valence_top_at": "zone-boundary point k = (0.5, 0.5, 0)", "conduction_bottom_at": "near k = (0.25, 0.37, −0.33)", "least_direct_gap_eV": 2.23, "least_direct_gap_at": "near k = (0.4, 0.44, −0.23)", "band_gap_with_spin_orbit_eV": 2.14}, "structure": {"cell": {"a": 7.757, "b": 6.687, "c": 10.675, "beta": 95.62}, "sites": [["Ba", "4e", 0.0371, 0.1402, 0.1577], ["Ba", "4e", 0.3438, 0.1808, 0.9387], ["Ba", "4e", 0.3694, 0.679, 0.7948], ["Al", "4e", 0.1467, 0.5828, 0.0656], ["N", "4e", 0.1025, 0.0507, 0.4052], ["N", "4e", 0.238, 0.6502, 0.5461], ["N", "4e", 0.2902, 0.054, 0.6976]], "relaxed_in": "r²SCAN", "starting_structure": "a calculated one from the Alexandria database"}, "ground_state": {"method": "r²SCAN", "program": "dft", "energy_above_hull_meV_per_atom": 57, "band_gap_eV": 1.55, "magnetic_order": "none"}, "notes_on_the_results": {"notes": ["Spin–orbit coupling doesn't change the gap in r²SCAN on this structure, and so is taken not to change HSE06's.", "The remaining notes are on the crystal's structure and ground state.", "Learned potentials relaxed some other structures of this formula and put them higher, and DFT didn't calculate them, so one may still be lower."]}, "run_times": {"this_property": ["HSE06 single point with band energies (28 atoms, 18 k-points, bands at 10 k-points): 53 s on 16 vCPUs (Intel Xeon).", "r²SCAN+SOC single point with band energies (28 atoms, 18 k-points, with a search for the band edges over many further k-points): 33 s on 16 vCPUs (AMD EPYC).", "Together these used 23 vCPU-minutes.", "Of these, the runs added for a study of the band edges with spin–orbit coupling (methods run: r²SCAN+SOC) used 8.8 vCPU-minutes.", "A calculation may also rest on runs that weren't added for it."]}}